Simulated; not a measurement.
{"formula": "SrAgBiF6", "space_group": "P4_2nm", "property": "spin–orbit splittings at the band edges", "method": {"name": "r²SCAN with spin–orbit coupling", "program": "dft", "known_error": "In our tests on 11 semiconductors with no atom heavier than tellurium, r²SCAN's split-off energies were typically 5% under the measured ones (in Carrier and Wei, arXiv:cond-mat/0403409), while its gaps are usually too narrow, and its spin splittings have had only one test against measurement (Sakano et al., arXiv:1205.3005)."}, "notes": ["The bands, and so the gap, were made self-consistent with spin–orbit coupling, with no atom moved.", "Coordinates of k are in the reciprocal axes of the conventional cell.", "The remaining notes are on the crystal's structure and ground state.", "r²SCAN puts Cu's and Ag's filled d levels too high, so such a compound's gap is typically 1 to 2 eV too narrow, and can close.", "With spin–orbit coupling a gap in r²SCAN is usually too narrow, so it needn't be nearer the real one than the gap without."], "structure": {"cell": {"a": 5.406, "c": 11.425}, "sites": [["Ag", "2a", 0, 0, 0], ["Sr", "2a", 0, 0, 0.3338], ["Bi", "2a", 0, 0, 0.664], ["F", "4c", 0.1889, 0.1889, 0.5061], ["F", "4c", 0.1871, 0.1871, 0.8155], ["F", "4c", 0.2047, 0.2047, 0.1731]], "relaxed_in": "r²SCAN", "starting_structure": "a calculated one from the Alexandria database"}, "values": {"r²SCAN_gap_without_the_coupling_eV": 3.77, "r²SCAN_gap_with_the_coupling_eV": 3.18, "valence_top_at": "near k = (0.37, 0.37, 0.5)", "conduction_bottom_at": "near k = (0.5, 0.08, 0.5)", "valence_spin_splitting_meV": 19, "conduction_spin_splitting_meV": 41, "conduction_spin_splitting_coefficient_α_eV_Å": 0.39}, "ground_state": {"method": "r²SCAN", "program": "dft", "energy_above_hull_meV_per_atom": 107, "magnetic_order": "none"}, "notes_on_the_results": {"notes": ["Without the coupling, neither edge is a threefold level that lies clear of the other bands, so no split-off energy is given.", "Spins at the valence edge: the band's two branches lie 19 meV apart. The edge is a valley away from the k-points at which time reversal makes them meet, so it has no linear coefficient. Of such points the band comes nearest to the edge at A, 8.7 meV lower, near which its branches part by 2αk, with α of 0.05 eV Å across [0 0 1] and next to nothing along it.", "Spins at the conduction edge: the band's two branches lie 41 meV apart. The edge lies 0.097 Å⁻¹ from R, where time reversal makes them meet, and 19 meV lower than the band there. Near R they part by 2αk, with a linear coefficient α of 0.39 eV Å along [0 1 0], 0.23 along [0 0 1], and next to nothing at right angles to both. The spins keep mostly to one axis, along [1 0 0]. Their component along it makes up 100% of their squared length, with each direction of k weighted by its splitting squared. The points that are equivalent to it, or nearly, have other axes, and over them all the share is 50%. Rashba's pattern makes up 50% of the spins' squared length, with the same weights."]}, "run_times": {"this_property": ["r²SCAN+SOC single point with band energies (18 atoms, 32 k-points, with a search for the band edges over many further k-points): 3.1 min on 16 vCPUs (Intel Xeon)."]}}